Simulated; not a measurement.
{"formula": "C4H12Cl4FeN", "space_group": "Pma2", "property": "effective masses", "method": {"name": "r²SCAN+rVV10 without spin–orbit coupling or phonons, as the bare bands' conductivity masses, averaged over each edge's carriers at 300 K", "program": "The DFT code and BoltzTraP2 26.3.1"}, "notes": ["A carrier's mass is the harmonic mean over directions.", "The distance to the next band is the least at one k-point, among the states within 0.1 eV of the edge.", "The moments are held in their order, which a real crystal may have lost at 300 K. Another order, even of nearly the same energy, can halve or double a heavy mass.", "Values are capped at 50 mₑ. A heavier mass is only rough, and the interpolation's noise can make it far too light.", "Coordinates of k are in the reciprocal axes of the conventional cell.", "The remaining notes are on the crystal's structure and ground state.", "Without a U, the gap in r²SCAN+rVV10 of a compound with moments on an open d shell can be several times too narrow.", "r²SCAN+rVV10 can choose the wrong magnetic order, or give one to a crystal that really has none."], "caution": "Some of these results are doubtful; see the notes after them.", "structure": {"cell": {"a": 13.862, "b": 6.359, "c": 6.191}, "sites": [["N", "2a", 0, 0, 0.0065], ["H", "4d", 0.035, 0.2227, 0.2472], ["H", "4d", 0.0465, 0.6862, 0.0426], ["H", "4d", 0.0634, 0.1886, 0.7644], ["H", "4d", 0.088, 0.8623, 0.2454], ["H", "4d", 0.1041, 0.9213, 0.7709], ["H", "4d", 0.1437, 0.1037, 0.9717], ["Fe", "2c", 0.25, 0.4296, 0.4133], ["C", "4d", 0.0266, 0.8176, 0.1462], ["C", "4d", 0.0841, 0.0575, 0.8674], ["Cl", "2c", 0.25, 0.0816, 0.4257], ["Cl", "2c", 0.25, 0.5212, 0.0725], ["Cl", "4d", 0.1193, 0.5498, 0.5693]], "relaxed_in": "r²SCAN+rVV10", "starting_structure": "a measured one from the Crystallography Open Database"}, "values": {"electron_mass_mₑ": 21, "electron_masses_by_direction_mₑ": {"along c": 11, "along b": 19, "along a": "over 50"}, "electron_density_of_states_mass_mₑ": 10, "effective_density_of_conduction_states_at_300_K_per_cm3": 8.2e+20, "conduction_bottom_at": "zone-boundary point k = (0.5, 0.5, 0.5)", "distance_to_the_next_conduction_band_of_its_spin_eV": 0.0, "hole_mass_mₑ": 4.8, "hole_masses_by_direction_mₑ": {"along c": 1.7, "along b": "over 50", "along a": "over 50"}, "hole_density_of_states_mass_mₑ": 6.5, "effective_density_of_valence_states_at_300_K_per_cm3": 4.1e+20, "valence_top_at": "zone-boundary point k = (0.5, 0, 0)", "distance_to_the_next_valence_band_of_its_spin_eV": 0.03}, "ground_state": {"method": "r²SCAN+rVV10", "program": "dft", "energy_above_hull_meV_per_atom": 70, "magnetic_order": "antiferromagnetic"}, "notes_on_the_results": {"notes": ["Electrons, whose edge lies at the zone-boundary point k = (0.5, 0.5, 0.5): 11.1 mₑ along c, 19.1 along b and 1900 along a, with a harmonic mean of 21.0. Their density-of-states mass, with all bands and valleys, is 10.2 mₑ. At the edge's own wavevector, the next band of its spin lies 0.06 eV higher. Among the states within 0.1 eV of the edge, that vertical distance falls to zero.", "Holes, whose edge lies at the zone-boundary point k = (0.5, 0, 0): 1.67 mₑ along c, 50 along b and over 140 along a, with a harmonic mean of 4.78. Their density-of-states mass, with all bands and valleys, is 6.46 mₑ. At the edge's own wavevector, the next band of its spin lies 0.18 eV lower. Among the states within 0.1 eV of the edge, that vertical distance falls to about 0.03 eV.", "HSE06 puts the valence top at Γ, so the holes' masses may differ from these.", "The gap of these bands, 2.26 eV, is well under HSE06's, 3.79, but HSE06 can overstate the gaps of such compounds, so either may be the nearer.", "The remaining notes are on the crystal's structure and ground state.", "Its volume ends 8% smaller than in the measured structure from which it began. The calculation leaves out thermal and zero-point expansion."], "on_the_method": {"known_error": "We have no test on magnets or on crystals of molecules or on bands as narrow as its electrons' and holes', whose masses depend strongly on the functional, and whose real carriers often hop as small polarons."}}, "run_times": {"this_property": ["r²SCAN+rVV10 single point with band energies, 6 runs (44 atoms, 72 k-points, spin-polarised): from 44 s (bands at 2 k-points) to 3.6 min (bands at 320 k-points) on 16 vCPUs, summing to 12 min.", "BoltzTraP2, band interpolation and Boltzmann transport (44 atoms, 16 bands, 513 irreducible k-points): 8 s on 4 vCPUs (AMD EPYC).", "Together these used 3.2 vCPU-hours."]}}